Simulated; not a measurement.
{"formula": "Zr6CO", "space_group": "P-31c", "property": "surface energy and work function", "of": {"face": "(1 0 -1 0)", "terminations": ["Zr4O2, with Zr4C at 1.63 Å beneath it as cut", "Zr4C, with Zr4C at 1.68 Å beneath it as cut"]}, "method": {"name": "r²SCAN on a slab", "program": "dft", "known_error": "In our r²SCAN tests, work functions were 0.2 eV too low on average and up to 0.7 (37 faces of 16 crystals), and five elements' mean surface energies within 21% of measurement; compounds' are untested."}, "notes": ["The surface stress is rough: in our test on one face of a metal, it went from 0.8 to 1.9 N/m with the mesh and the thickness.", "The cut breaks 39.8 Zr–Zr (3.19 to 3.42 Å), 6.6 Zr–O (2.29 Å) and 3.3 Zr–C (2.28 Å) bonds per nm², for the two new faces together.", "The slab's two sides differ, so its energy and stress are their means, and any pair of numbers is in the order of the terminations.", "The slab is bare and stoichiometric. A learned potential (PET-OMat) chose its cut and starting positions, from which r²SCAN relaxed it, with its middle held. A reconstruction may have been missed, and no other thickness was tried."], "structure": {"cell": {"a": 5.696, "c": 10.587}, "sites": [["Zr", "12i", 0.0146, 0.3362, 0.1242], ["C", "2c", "1/3", "2/3", 0.25], ["O", "2b", 0, 0, 0]], "relaxed_in": "r²SCAN", "starting_structure": "a calculated one from the Alexandria database", "slab": {"atoms": 48, "thickness_A": 14.8, "surface_cell": {"a": 5.7, "b": 10.59, "gamma": 90.0}}}, "values": {"mean_surface_energy_J_per_m2": 1.95, "work_function_eV": [2.99, 3.0], "mean_tensile_surface_stress_averaged_over_directions_N_per_m": 1.8, "outer_atoms_move_out_from_slab_middle_A": [{"Zr": {"least": -0.22, "greatest": -0.09}, "O": -0.19}, {"Zr": -0.06, "C": -0.4}]}, "ground_state": {"method": "r²SCAN", "program": "dft", "energy_above_hull_meV_per_atom": 40, "magnetic_order": "none"}, "notes_on_the_results": {"notes": ["Another cut of this face gives 1.87 J/m²."]}, "run_times": {"this_property": ["The learned potential PET-OMat, first guess at the structure, which DFT may not use (16 atoms): 10 s on 4 vCPUs (AMD EPYC).", "The learned potential PET-OMat, screening and relaxations of candidate slabs, 3 runs (at most 112 atoms): from 58 s (1 face) to 3.9 min (14 faces) on 16 vCPUs, summing to 6.0 min.", "r²SCAN relaxation in a fixed cell, 6 runs (cell with vacuum): from 16 s (16 atoms, 49 k-points, 5 steps) to 3.3 min (48 atoms, 21 k-points, 8 steps) on 16 vCPUs (Intel Xeon), summing to 14 min.", "r²SCAN single point, 10 runs: from 20 s (16 atoms, 100 k-points, cell with vacuum) to 3.3 min (48 atoms, 50 k-points, cell with vacuum) on 16 vCPUs (Intel Xeon), summing to 18 min.", "Together these used 10 vCPU-hours.", "These runs were for 6 cuts of its faces together."]}}